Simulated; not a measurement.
{"formula": "Mn3CoNi12", "space_group": "P4/mmm", "property": "magnetic ground state among collinear orders", "method": {"name": "r²SCAN", "program": "dft", "known_error": "On metals of V to Ni other than oxides and halides in our tests, it told rightly whether a magnet has a net moment or is an antiferromagnet in 82 of 96, made strong magnets' net moments 14% too large on average, and gave moments to 13 of 22 that have no magnetic order. Its competing phases and elements may have used any of our builds. Put on one zero, their energies agreed within 0.13 meV per atom in nine of ten, but about one magnetic run in fifty ended in another state."}, "notes": ["The moments are spins alone, and a site's is that within a sphere whose radius is about 0.4 of its atom's shortest bond.", "A label such as Mn1 counts that element's sites, in the structure's order.", "Moments that are too large can reverse the polarisation's sign, as they do in iron.", "r²SCAN puts the magnetic metals Cr, Fe and Co too low in energy beside many of their compounds, so one that has been made can seem unstable, most of all where that element is among its competing phases.", "In our tests r²SCAN made most magnetic metals' net moments too large, a few by over half. A weak moment can be several times too large, and even a large one may not be real."], "caution": "Some of these results are doubtful; see the notes after them.", "values": {"magnetic_order": "ferromagnetic", "kind_of_order_is_decided_in_this_method": true, "net_moment_μB_per_formula_unit": 21.12, "magnetisation_T": 1.39, "site_moments_μB": {"Mn1": 3.53, "Mn2": 3.56, "Co": 2.16, "Ni1": 0.76, "Ni2": 0.77, "Ni3": 0.76, "Ni4": 0.74, "Ni5": 0.79}, "spin_polarisation_at_fermi_level_percent": -57, "list_of_orders": [{"order": "parallel spins", "energy_meV_per_magnetic_atom": 0}, {"order": "Co opposed to Mn (spins opposed in all of the Co–Mn2 pairs at 3.53 Å, none of the Mn1–Mn1 pairs at 3.53 Å and none of the Mn1–Mn2 pairs at 3.55 Å)", "energy_meV_per_magnetic_atom": 47}, {"order": "spins opposed in none of the Co–Mn2 pairs at 3.53 Å, none of the Mn1–Mn1 pairs at 3.53 Å and all of the Mn1–Mn2 pairs at 3.55 Å", "energy_meV_per_magnetic_atom": 51}]}, "structure": {"cell": {"a": 3.534, "c": 14.146}, "sites": [["Mn", "1a", 0, 0, 0], ["Mn", "2g", 0, 0, 0.2509], ["Co", "1b", 0, 0, 0.5], ["Ni", "1c", 0.5, 0.5, 0], ["Ni", "1d", 0.5, 0.5, 0.5], ["Ni", "2h", 0.5, 0.5, 0.2531], ["Ni", "4i", 0, 0.5, 0.126], ["Ni", "4i", 0, 0.5, 0.3797]], "relaxed_in": "r²SCAN", "starting_structure": "a calculated one from the Alexandria database"}, "ground_state": {"method": "r²SCAN", "program": "dft", "energy_above_hull_meV_per_atom": 2}, "notes_on_the_results": {"notes": ["By their coarse meshes of k-points, the list's energies can be several meV off.", "The polarisation is averaged over about 0.1 eV, and is negative since it favours the minority spin.", "This is the lowest state found from 15 collinear starts. The list's distances and energies, per Mn or Co or Ni atom, are from rougher runs with fewer k-points, on the structure relaxed from parallel spins. With the two compared states relaxed and with the full k-points, the best other state lies 49 meV per Mn or Co or Ni atom higher. The list leaves out further states, from +52 up."]}}